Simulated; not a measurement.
{"formula": "Sc2Pt3Sn", "space_group": "P-3m1", "property": "electric field gradients and quadrupole couplings", "method": {"name": "r²SCAN", "program": "dft", "known_error": "These runs use's own PAW data, which differ from the ground state's."}, "notes": ["The gradients are for atoms at rest. Vzz is the tensor's principal value of largest size. A coupling is the size of eQVzz/h, for the isotope's tabulated quadrupole moment Q (Stone, IAEA, INDC(NDS)-0833, 2021). A site's number counts its element's sites in the structure's order.", "Spin–orbit coupling is left out, which can move the gradients at and beside Pt and Sn. In our tests it moved some heavy elements' by next to nothing, and Bi's in Bi₂Se₃ by over half."], "caution": "Some of these results are doubtful; see the notes after them.", "structure": {"cell": {"a": 4.625, "c": 11.538}, "sites": [["Sc", "1a", 0, 0, 0], ["Sc", "1b", 0, 0, 0.5], ["Sc", "2d", "1/3", "2/3", 0.1713], ["Pt", "2c", 0, 0, 0.2418], ["Pt", "2d", "1/3", "2/3", 0.4286], ["Pt", "2d", "1/3", "2/3", 0.9302], ["Sn", "2d", "1/3", "2/3", 0.6699]], "relaxed_in": "r²SCAN", "starting_structure": "a calculated one from the Alexandria database"}, "values": {"sites": {"Sc1": {"Vzz_1e21_V_per_m2": 0.08, "asymmetry": 0.0, "isotope": "45Sc", "quadrupole_coupling_size_MHz": 0.427, "highest_NQR_line_MHz": 0.091}, "Sc2": {"Vzz_1e21_V_per_m2": 3.32, "asymmetry": 0.0, "isotope": "45Sc", "quadrupole_coupling_size_MHz": 17.7, "highest_NQR_line_MHz": 3.79}, "Sc3": {"Vzz_1e21_V_per_m2": -0.4, "asymmetry": 0.0, "isotope": "45Sc", "quadrupole_coupling_size_MHz": 2.14, "highest_NQR_line_MHz": 0.459}, "Pt1": {"Vzz_1e21_V_per_m2": 3.77, "asymmetry": 0.0, "Vzz_axis": "along c (towards a neighbouring Sc)"}, "Pt2": {"Vzz_1e21_V_per_m2": -1.84, "asymmetry": 0.0, "Vzz_axis": "along c (along its bonds to Sc and Sn)"}, "Pt3": {"Vzz_1e21_V_per_m2": 1.3, "asymmetry": 0.0, "Vzz_axis": "along c (along its bonds to Sc and Sn)"}, "Sn": {"Vzz_1e21_V_per_m2": -0.64, "asymmetry": 0.0}}}, "ground_state": {"method": "r²SCAN", "program": "dft", "energy_above_hull_meV_per_atom": 91, "magnetic_order": "none"}, "notes_on_the_results": {"notes": ["At Pt2, a coarser mesh of k-points changes the gradient by 5%.", "By Löwdin's projections in the DFT code, Pt1's d orbitals hold 9.10 electrons, and dxy + dx²−y² − (dxz + dyz)/2 − dz² is −0.02, with z along the axis of Vzz; Pt2's d orbitals hold 9.12 electrons, and dxy + dx²−y² − (dxz + dyz)/2 − dz² is +0.01, with z along the axis of Vzz; Pt3's d orbitals hold 9.06 electrons, and dxy + dx²−y² − (dxz + dyz)/2 − dz² is +0.02, with z along the axis of Vzz. These counts move charge from anions to cations, so they compare only between sites with like neighbours, and to about 0.03 electron. A positive imbalance makes Vzz more positive, but uneven p orbitals, which aren't counted, often outweigh it.", "The gradient at Pt1, Pt2 and Pt3 is what is left of large parts that cancel.", "At Sc1, Sc2, Sc3 and Sn, a coarser mesh of k-points may change the gradient by up to a quarter, or by 0.04 × 10²¹ V/m² where it is small.", "We haven't compared a gradient at Pt1, Pt2 and Pt3 with measurement, so the known error doesn't cover it."]}, "run_times": {"this_property": ["r²SCAN single point with electric field gradients (12 atoms, 1,125 k-points): 1.7 min on 4 vCPUs (Intel Xeon).", "r²SCAN single point with electric field gradients on a coarser k-mesh as a check (12 atoms, 540 k-points): 42 s on 4 vCPUs (Intel Xeon).", "r²SCAN single point (12 atoms, 540 k-points): 22 s on 4 vCPUs (AMD EPYC).", "Together these used 11 vCPU-minutes."]}}